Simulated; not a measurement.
{"formula": "Tl2HfCl2F4", "space_group": "C2/m", "property": "Bader charges", "method": {"name": "r²SCAN+rVV10, with Bader's analysis of the density", "program": "our DFT code", "known_error": "In our tests on over 100 crystals, our DFT code's and VASP's mean charges of an element differed by 0.01 e in the median, and by about 0.3 e at most, in perchlorates, where our DFT code's match a calculation with all the electrons."}, "notes": ["A Bader charge is not an oxidation state: in a salt it's usually smaller, and in an alloy it also counts how the atoms share the space.", "Our own script averages the atoms' charges, and gives any maximum of the density on a bond between two like atoms of a non-metal or metalloid to those atoms.", "The values leave out spin–orbit coupling.", "The remaining notes are on the crystal's structure and ground state.", "The gap of a halide in r²SCAN+rVV10 is typically 25 to 35% too narrow, by our tests.", "With spin–orbit coupling a gap in r²SCAN+rVV10 is usually too narrow, so it needn't be nearer the real one than the gap without."], "values": {"mean_charges_e": {"Tl": 0.85, "Hf": 2.78, "Cl": -0.69, "F": -0.77}, "mean_basin_volumes_Å3": {"Tl": 28.4, "Hf": 10.3, "Cl": 28.4, "F": 15.8}}, "structure": {"cell": {"a": 11.737, "b": 6.212, "c": 5.15, "beta": 94.54}, "sites": [["Tl", "4i", 0.3585, 0, 0.3446], ["Hf", "2a", 0, 0, 0], ["Cl", "4i", 0.189, 0, 0.8101], ["F", "8j", 0.0558, 0.2311, 0.2443]], "relaxed_in": "r²SCAN+rVV10", "starting_structure": "a calculated one from the Alexandria database"}, "ground_state": {"method": "r²SCAN+rVV10", "program": "our DFT code", "energy_above_hull_meV_per_atom": 104, "magnetic_order": "none"}, "run_times": {"this_property": ["Our DFT code, r²SCAN+rVV10 single point with Bader charges (9 atoms, 192 k-points): 12 s on 4 vCPUs (AMD EPYC)."]}}